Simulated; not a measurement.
{"formula": "MoP3O9", "space_group": "Cc", "property": "magnetic ground state among collinear orders", "method": {"name": "r²SCAN+U (U = 2.7 eV on Mo)", "program": "dft", "known_error": "On oxides and halides with a U in our tests, it told rightly whether a magnet has a net moment or is an antiferromagnet in 158 of 184, missed measured ordered moments by 0.3 μB on average, and gave an order to 10 of 11 that really have none. Its competing phases and elements may have used one too. Put on one zero, their energies agreed within 0.13 meV per atom in nine of ten, but about one magnetic run in fifty ended in another state."}, "notes": ["The moments are spins alone, and a site's is that within a sphere whose radius is about 0.4 of its atom's shortest bond. That holds only a third to three quarters of a 4d or 5d ion's spin.", "A label such as Mo1 counts that element's sites, in the structure's order.", "The gap in r²SCAN+U may be too narrow, but a U on Mo or W can also open a gap in a crystal that is really a metal."], "caution": "Some of these results are doubtful; see the notes after them.", "values": {"magnetic_order": "ferrimagnetic", "kind_of_order_is_decided_in_this_method": false, "net_moment_μB_per_formula_unit": 0.0, "site_moments_μB": {"Mo1": 1.79, "Mo2": -1.76, "Mo3": [1.78, -1.78]}, "list_of_orders": [{"order": "spins opposed in all of the Mo1–Mo2 pairs at 5.42 Å, all of the Mo3–Mo3 pairs at 5.45 Å, none of the Mo1–Mo3 pairs at 5.68 Å and none of the Mo1–Mo1 pairs at 5.73 Å", "energy_meV_per_magnetic_atom": -0.6}, {"order": "the ground state's order (spins opposed in all of the Mo1–Mo2 pairs at 5.42 Å, all of the Mo3–Mo3 pairs at 5.45 Å, half of the Mo1–Mo3 pairs at 5.68 Å and none of the Mo1–Mo1 pairs at 5.73 Å)", "energy_meV_per_magnetic_atom": -0.4}, {"order": "spins opposed in all of the Mo1–Mo2 pairs at 5.42 Å, all of the Mo3–Mo3 pairs at 5.45 Å, none of the Mo1–Mo3 pairs at 5.68 Å and all of the Mo1–Mo1 pairs at 5.73 Å", "energy_meV_per_magnetic_atom": -0.3}, {"order": "parallel spins", "energy_meV_per_magnetic_atom": 0}]}, "structure": {"cell": {"a": 13.539, "b": 19.635, "c": 9.664, "beta": 127.17}, "sites": [["Mo", "4a", 0, 0.0785, 0], ["Mo", "4a", 0.0027, 0.4108, 0.0023], ["Mo", "4a", 0.4809, 0.2563, 0.9654], ["P", "4a", 0.1342, 0.195, 0.3069], ["P", "4a", 0.1359, 0.1362, 0.8156], ["P", "4a", 0.1475, 0.4734, 0.8365], ["P", "4a", 0.2237, 0.3587, 0.7058], ["P", "4a", 0.253, 0.3096, 0.2576], ["P", "4a", 0.2663, 0.0241, 0.7766], ["P", "4a", 0.3445, 0.1376, 0.6524], ["P", "4a", 0.3482, 0.1979, 0.1508], ["P", "4a", 0.3573, 0.4687, 0.6729], ["O", "4a", 0.0244, 0.2134, 0.2991], ["O", "4a", 0.0384, 0.107, 0.8247], ["O", "4a", 0.0501, 0.465, 0.8616], ["O", "4a", 0.0949, 0.1678, 0.649], ["O", "4a", 0.1073, 0.1637, 0.1469], ["O", "4a", 0.1291, 0.3125, 0.5661], ["O", "4a", 0.1331, 0.469, 0.2258], ["O", "4a", 0.1352, 0.3314, 0.0902], ["O", "4a", 0.1518, 0.0089, 0.1276], ["O", "4a", 0.1569, 0.4037, 0.7632], ["O", "4a", 0.2173, 0.1438, 0.4636], ["O", "4a", 0.2164, 0.1903, 0.9672], ["O", "4a", 0.2253, 0.258, 0.3593], ["O", "4a", 0.2375, 0.0799, 0.8673], ["O", "4a", 0.2571, 0.41, 0.6109], ["O", "4a", 0.2802, 0.4769, 0.0212], ["O", "4a", 0.3283, 0.0642, 0.7041], ["O", "4a", 0.3313, 0.2677, 0.2154], ["O", "4a", 0.338, 0.3298, 0.8652], ["O", "4a", 0.3379, 0.3622, 0.3852], ["O", "4a", 0.35, 0.1893, 0.7696], ["O", "4a", 0.3646, 0.0179, 0.4255], ["O", "4a", 0.3682, 0.1419, 0.2689], ["O", "4a", 0.3888, 0.497, 0.8382], ["O", "4a", 0.4468, 0.2097, 0.1295], ["O", "4a", 0.4503, 0.1369, 0.6436], ["O", "4a", 0.4641, 0.4453, 0.6781]], "relaxed_in": "r²SCAN+U (U = 2.7 eV on Mo)", "starting_structure": "a measured one from the Crystallography Open Database"}, "ground_state": {"method": "r²SCAN+U", "program": "dft", "energy_above_hull_meV_per_atom": 0}, "notes_on_the_results": {"notes": ["By their coarse meshes of k-points, the list's energies can be several meV off.", "The lowest orders that were compared lie within 1 meV per magnetic atom of each other, so in this method the crystal would order only below about 10 K, if at all, unless other pairs of spins couple more strongly.", "The magnetic order is undecided, since the lowest states are too close to rank with confidence. One of them has a net moment of 1.0 μB per formula unit, and the values are for another. Its opposed Mo moments are equal, as in an antiferromagnet, and it counts as ferrimagnetic only because no symmetry relates their sites. Spins are opposed in all of the Mo1–Mo2 pairs at 5.42 Å and in all of the Mo3–Mo3 pairs at 5.45 Å.", "No state is clearly lower than this one, of those found from 30 collinear starts. The list's distances and energies, per Mo, are from rougher runs with fewer k-points, on the structure relaxed from parallel spins. With the full k-points, and relaxed only where that promised a gain, this state lies 0.4 meV per Mo below parallel spins. Relaxing this order promised next to no gain, so its structure is the one to which the parallel start relaxed. In the rougher runs, an opposed order at +0.2 meV per Mo has a gap in r²SCAN+U that is 0.12 eV wider than parallel spins'. The list leaves out further states, from −0.2 up."]}}